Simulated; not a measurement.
{"formula": "Hf2GaN", "space_group": "R-3m", "property": "optical response and colour of a metal", "method": {"name": "r²SCAN", "program": "dft", "known_error": "In our tests on 21 metals, its reflectance near 633 nm missed the measured one by 4 percentage points in the median, but by 19 to 28 in copper, TiN and AuAl₂, and in an earlier test by 38 in VN."}, "notes": ["The spectrum is that of independent particles, without local fields or spin–orbit coupling. The free electrons' damping isn't calculated, but taken as 0.1 eV. The transitions between bands are smeared by 0.1 eV, and their lifetimes, which would smooth peaks and dips, are left out.", "A reflectance is a flat surface's at normal incidence, and the colour is that of its mirror reflection in daylight. They and ε are means over polarisations. The film is free-standing and has that mean ε, and the sunlight is AM1.5G. The sphere is far smaller than the wavelength, and a value for a range is a mean over photon energy.", "The lowest plasmon is taken as the first energy at which ε₁ rises through zero with an ε₂ under 2, or under 5 if that zero is sharp. The strongest peak of energy loss can lie far higher. Over 8 eV ε₁ often grazes zero, so the plasmon can be many eV wide, and another zero could have counted. Its energy hasn't been tested against measurement."], "caution": "The crystal's structure or ground state is in some doubt; see the notes after the results.", "values": {"unscreened_plasma_energy_of_free_electrons_eV": 4.7, "least_unscreened_plasma_energy_over_polarisations_eV": 4.4, "polarisation_of_plasmon_and_onset": "none, as they are those of the mean ε", "lowest_plasmon_eV": 16.23, "interband_onset_eV": null, "reflectance_percent": {"450 nm": 56, "550 nm": 53, "633 nm": 57, "650 nm": 57}, "permittivity_at_633_nm": {"ε1": -0.38, "ε2": 24}, "interband_ε2": {"0.5 eV": 26, "0.75 eV": 22, "1 eV": 25, "1.25 eV": 25, "1.5 eV": 28, "2 eV": 23, "3 eV": 14, "5 eV": 7.1}, "plasmonic_quality_−ε1/ε2_at_633_nm": 0.02, "colour_CIELAB": {"L*": 79, "a*": 2, "b*": -1, "C*": 3}, "sunlight_absorbed_by_an_opaque_piece_percent": 43, "daylight_through_a_10_nm_film_percent": 21, "width_of_hyperbolic_range_eV": 0.0, "absorption_of_a_small_sphere_in_water_um2_per_um3": {"400 to 700 nm": 13, "700 to 1350 nm": 4.7}, "mean_interband_ε2_from_800_to_2500_nm": 25}, "structure": {"cell": {"a": 3.202, "c": 20.767}, "sites": [["Hf", "6c", 0, 0, 0.2276], ["Ga", "3a", 0, 0, 0], ["N", "3b", 0, 0, 0.5]], "relaxed_in": "r²SCAN", "starting_structure": "a calculated one from the Alexandria database"}, "ground_state": {"method": "r²SCAN", "program": "dft", "energy_above_hull_meV_per_atom": 98, "magnetic_order": "none"}, "notes_on_the_results": {"notes": ["The free electrons' plasma energy is 4.70 eV (4.8 across c and 4.4 along c). The mean ε₁ first rises through zero at 0.89 eV, but with an ε₂ of 27 that is too damped to count as a plasmon. The lowest zero that is sharp, or has little loss, is the plasmon at 16.23 eV.", "Up to 8 eV, the mean ε₂ of the transitions between bands has a local peak of 30 at 1.6 eV. It is already over 1 at 0.3 eV, the lowest energy that is looked at, so no onset is given. A clear window, in which it stays under 1 just above the plasmon, is looked for only where the plasmon lies under 5 eV.", "At 633 nm, by axis, ε is −2.7 + 26i across c and 4.2 + 20i along c. Depending on the polarisation, it reflects 60% across c and 50% along c, a contrast of 10 points.", "The absorption of a small sphere of it in water has no strong, clear peak between 0.5 and 5 eV, but rises to 70 μm² per μm³ by 5 eV. The sphere's plasmon needs ε₁ near −3.5 and a small ε₂.", "From 6.91 eV to 7.77 eV, ε₁ is negative for one polarisation and positive for another, and that is the widest of several such stretches. But to count as hyperbolic it has to be larger in size than ε₂ in both, and no such range is 0.05 eV wide. Within that stretch it comes nearest at 7.16 eV, where ε is −0.41 + 6.2i across c and 0.63 + 6.7i along c.", "The remaining notes are on the crystal's structure and ground state.", "Another structure of this formula, one built by analogy with a form of Ti₂GaN, in space group P6_3/mmc, lies 53 meV per atom below the crystal."]}, "run_times": {"this_property": ["r²SCAN single point with independent-particle optics (4 atoms, 1,323 k-points, 66 bands, k·p interpolation between the k-points): 40 s on 4 vCPUs (AMD EPYC)."]}}